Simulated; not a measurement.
{"formula": "BaAg2", "space_group": "P6/mmm", "property": "Bader charges", "method": {"name": "r²SCAN, with Bader's analysis of the density", "program": "our DFT code", "known_error": "In our tests on over 100 crystals, our DFT code's and VASP's mean charges of an element differed by 0.01 e in the median, and by about 0.3 e at most, in perchlorates, where our DFT code's match a calculation with all the electrons."}, "notes": ["A Bader charge is not an oxidation state: in a salt it's usually smaller, and in an alloy it also counts how the atoms share the space.", "Our own script averages the atoms' charges, and gives any maximum of the density on a bond between two like atoms of a non-metal or metalloid to those atoms.", "Electrons between the atoms, as in an electride, count as an atom's unless the density has a maximum there."], "values": {"mean_charges_e": {"Ba": 1.27, "Ag": -0.64}, "mean_basin_volumes_Å3": {"Ba": 29.0, "Ag": 30.1}}, "structure": {"cell": {"a": 4.859, "c": 4.363}, "sites": [["Ba", "1a", 0, 0, 0], ["Ag", "2d", "1/3", "2/3", 0.5]], "relaxed_in": "r²SCAN", "starting_structure": "a calculated one from the Alexandria database"}, "ground_state": {"method": "r²SCAN", "program": "our DFT code", "energy_above_hull_meV_per_atom": 0, "magnetic_order": "none"}, "run_times": {"this_property": ["Our DFT code, r²SCAN single point with Bader charges (3 atoms, 2,940 k-points): 8 s on 4 vCPUs (AMD EPYC)."]}}